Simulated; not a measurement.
{"formula": "Ag4GeTe3", "space_group": "Cc", "property": "relaxed structure and formation energy", "method": {"name": "r²SCAN+rVV10", "program": "dft"}, "notes": ["The values with spin–orbit coupling rest on a further run, with no atom moved. All the others leave it out.", "The hull is built from a list of measured and predicted phases of these elements, in the same method. Most of those were relaxed by a learned potential and then loosely by DFT, which in a few left the potential's cell as it was.", "In our tests the cohesive energies of 22 transition metals missed by 0.4 eV per atom on average, and a compound carries its elements' errors in proportion.", "A label such as Ag1 counts that element's sites, in the structure's order.", "The formation energy is relative to fcc Ag, diamond Ge and trigonal Te.", "Our list of phases has no other structure of this formula, so none was compared.", "r²SCAN+rVV10 puts Cu's and Ag's filled d levels too high, so such a compound's gap is typically 0.6 to 1.1 eV too narrow, and can close."], "caution": "Some of these results are doubtful; see the notes after them.", "values": {"formation_energy_eV_per_atom": 0.01, "energy_above_hull_meV_per_atom": 88, "cohesive_energy_eV_per_atom": 3.02, "band_gap_eV": 0.31, "gap_is_direct": false, "least_direct_gap_eV": 0.45, "density_g_per_cm3": 7.16, "volume_Å3_per_atom": 25.71, "magnetic_order": "none", "formation_energy_with_spin_orbit_eV_per_atom": 0.016, "band_gap_with_spin_orbit_eV": 0.26, "least_direct_gap_with_spin_orbit_eV": 0.37, "dimensions_of_bonding": 3, "is_polar": true, "nearest_neighbours_Å": {"Ge–Te": 2.66, "Ag–Ge": 2.69, "Ag–Te": 2.75}, "neighbours": {"Ag1": "3 Te (1 at 2.75, 1 at 2.83 and 1 at 2.85 Å), 4 Ag (3 at 2.89 to 2.98 and 1 at 3.42 Å) and 1 Ge at 2.91 Å", "Ag2": "4 Te at 2.75 to 3.24 Å and 4 Ag at 2.88 to 3.46 Å", "Ag3": "4 Te (3 at 2.80 to 2.85 and 1 at 3.41 Å) and 4 Ag at 2.89 to 3.46 Å", "Ag4": "1 Ge at 2.69 Å, 3 Te (1 at 2.81, 1 at 2.91 and 1 at 2.92 Å) and 4 Ag at 2.88 to 3.11 Å", "Ge": "3 Te (1 at 2.66, 1 at 2.67 and 1 at 2.90 Å) and 2 Ag at 2.69 and 2.91 Å [GeTe₃, with angles of 98, 102 and 117°]", "Te1": "5 Ag at 2.75 to 2.91 Å and 1 Ge at 2.90 Å", "Te2": "1 Ge at 2.66 Å and 4 Ag (3 at 2.80 to 2.83 and 1 at 3.24 Å)", "Te3": "1 Ge at 2.67 Å and 5 Ag at 2.75 to 3.41 Å"}, "lowest_mixture_of_other_formulas": [{"formula": "Ag2Te", "space_group": "P2_1/c", "share_of_atoms": 0.75, "formation_energy_eV_per_atom": -0.081, "structure_is_from": "the Materials Project"}, {"formula": "GeTe", "space_group": "R-3m", "share_of_atoms": 0.25, "formation_energy_eV_per_atom": -0.069, "structure_is_from": "Alexandria"}], "energy_above_that_mixture_meV_per_atom": 88}, "structure": {"cell": {"a": 12.791, "b": 7.196, "c": 8.959, "beta": 93.87}, "sites": [["Ag", "4a", 0, 0.1418, 0], ["Ag", "4a", -0.0002, 0.3263, 0.4339], ["Ag", "4a", 0.1186, 0.3488, 0.7925], ["Ag", "4a", 0.4102, 0.3475, 0.185], ["Ge", "4a", 0.2928, 0.2224, 0.4014], ["Te", "4a", 0.1002, 0.0463, 0.284], ["Te", "4a", 0.2215, 0.5061, 0.5564], ["Te", "4a", 0.3996, 0.0512, 0.6273]], "relaxed_in": "r²SCAN+rVV10", "before_relaxation": {"source": "a calculated one from the Alexandria database", "space_group": "Cc", "cell": {"a": 13.072, "b": 7.335, "c": 9.074, "beta": 95.14}, "sites": [["Ag", "4a", 0, 0.1451, 0], ["Ag", "4a", 0.005, 0.3307, 0.4349], ["Ag", "4a", 0.1263, 0.3438, 0.7966], ["Ag", "4a", 0.4082, 0.3454, 0.1802], ["Ge", "4a", 0.2934, 0.214, 0.3969], ["Te", "4a", 0.0952, 0.045, 0.2864], ["Te", "4a", 0.2238, 0.4933, 0.5565], ["Te", "4a", 0.4044, 0.0484, 0.6249]]}}, "notes_on_the_results": {"notes": ["DFT reaches this structure both by itself and after a learned potential has taken the relaxation's first steps. No distortion of lower symmetry was looked for, except any that an order of spins or orbitals brings, so the crystal may be unstable against one.", "With a gap as narrow as this crystal's, r²SCAN+rVV10 can put the wrong valley lowest, as it does in Ge.", "Through its 3 to 4 Te, each Ag shares edges with 1 to 3 Ag and 0 to 1 Ge, and corners with 8 to 10 Ag (Ag–Te–Ag 61 to 176°) and 2 to 4 Ge. Through its 3 Te, Ge shares an edge with 1 Ag, and corners with 12 Ag.", "No moments survive from a start with parallel spins.", "The band gap is indirect, from Γ to the zone-boundary point k = (1, 0, 0). The least direct gap lies at a point near k = (0.95, 0.28, 0.28). Here k is in the reciprocal axes of the conventional cell.", "Spin–orbit coupling changes the gap by at most a third, and on average narrows the direct gaps by under a third of the least one, so the bands are taken not to be inverted by it. Its band edges weren't searched for again with spin–orbit coupling, so its gap with that may be too wide."], "on_the_method": {"known_error": "On compounds with a large volume per atom in our tests, it missed measured formation enthalpies by 0.06 eV per atom and volumes by 1.7% on average. Its competing phases and elements may have used any of our builds. Put on one zero, their energies agreed within 0.13 meV per atom in nine of ten, but about one magnetic run in fifty ended in another state."}}, "run_times": {"relaxation_and_ground_state": ["The learned potential PET-MAD, first guess at the structure, which DFT may not use (16 atoms): 13 s on 4 vCPUs (AMD EPYC).", "r²SCAN+rVV10 single point, 6 runs (16 atoms): from 11 s (3×3×3 k-mesh, spin-polarised) to 22 s (144 k-points) on 16 vCPUs (AMD EPYC), summing to 99 s.", "r²SCAN+rVV10 single point, 2 runs (16 atoms, 36 k-points): 19 s (light settings) and 21 s on 4 vCPUs (AMD EPYC).", "r²SCAN+rVV10 relaxation, 2 runs (16 atoms): 18 s (3×3×3 k-mesh, 7 steps) and 33 s (48 k-points, 9 steps) on 16 vCPUs (AMD EPYC).", "r²SCAN+rVV10 single point with band energies, 4 runs (16 atoms, 64 k-points): from 15 s (bands at 17 k-points) to 33 s (bands at 86 k-points) on 16 vCPUs (AMD EPYC), summing to 83 s.", "r²SCAN+rVV10+SOC single point with band energies (16 atoms, 36 k-points, bands at 12 k-points): 47 s on 16 vCPUs (AMD EPYC).", "Together these used 78 vCPU-minutes."]}}